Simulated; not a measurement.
{"material": "amorphous Sb₅₆Se₄₄", "family": "infrared chalcogenide glasses", "design": {"base": "Se", "second": "Sb", "second_percent": 56, "third": null, "third_percent": 0, "fourth": null, "fourth_percent": 0}, "nominal_atomic_percent": {"Sb": 56.0, "Se": 44.0}, "method": "One cell of this glass, which learned potentials quenched from the melt and DFT then relaxed. One cell's values scatter about the glass's. The melts were cooled under a load, which was chosen to bring six trial glasses near their measured densities. So fast a quench leaves more disorder than a real glass has, and the composition may really crystallise or unmix. VASP then calculated the cells in r²SCAN+rVV10 at one k-point, without spin. A cell counts as relaxed if no force is over 0.15 eV/Å. A learned potential proposes how the ions follow a strain or a field, and directions in which it slides are pinned. That can leave one cell's modulus a fifth too high. The moduli are Voigt's averages, an upper bound. Neighbours are counted within 0.4 Å of the sum of their covalent radii but not across four-membered rings, and their means are over the atoms. The mean bond length averages each kind of bond's median. The formation energy is from the elements' crystals and molecules, whose runs had their own cutoff and k-meshes, with no correction. The electrons' responses are plain r²SCAN's. The spectrum is of independent electrons on a finer mesh, with the empty bands raised by HSE06's shift. Tauc's line is fitted where α is 100,000 to 400,000 per cm. The index is at 1550 nm, from that spectrum alone. The index leaves out the defects' absorption, below the Tauc gap or under 0.25 eV in r²SCAN. A nearly gapless cell's index can be a fifth from the others'.", "check_against_measurements": {"summary": "Against measurements on chalcogenide films and glasses, this method's mean error, and its root-mean-square error in a change, were: density 3% low and 4% (32 cases, and 1 with no value); Young's modulus 14% low and 20% (32 cases); index 7% high and 11% (18 cases); dielectric constant κ 4% high and 24% (8 cases, and 2 with no value); Tauc gap 22% low and 29% (27 cases). Over amorphous materials of all sorts, they were 1% high and 2% for 50 bond lengths, and 1% high and 13% for 53 coordination numbers. Between like materials the Tauc gap did no better than predicting no change. There were too few cases to judge dielectric constant κ. No formation energy or thermal conductivity was compared.", "properties": {"density": {"bar": "met", "least_change_taken_as_resolved": "10%"}, "Young's modulus": {"bar": "missed, with an error in a change of 20%, against a bar of 13% and 44% for predicting no change", "least_change_taken_as_resolved": "22%"}, "refractive index": {"bar": "missed, with an error in a change of 11%, against a bar of 3.5% and 22% for predicting no change", "least_change_taken_as_resolved": "13%"}, "mean bond length": {"bar": "missed, with an error in a change of 2.7% among films, against a bar of 2% and 22% for predicting no change", "least_change_taken_as_resolved": "4%"}, "mean coordination number": {"bar": "missed, with an error in a change of 13% (15% among films), against a bar of 10% and 69% for predicting no change", "least_change_taken_as_resolved": "17%"}}, "failed": {"Tauc gap, between like materials": "an error in a change of 29%, against a bar of 9% and 24% for predicting no change"}}, "atoms_in_the_cell": {"Sb": 56, "Se": 44}, "density_g_per_cm3": 5.536, "youngs_modulus_gpa": 23.501, "mean_coordination": 2.68, "mean_bond_length_angstrom": 2.735, "formation_energy_ev_per_atom": -0.089, "static_dielectric_constant": 32.063, "refractive_index": 4.357, "tauc_gap_ev": 0.77, "bulk_modulus_gpa": 19.19, "shear_modulus_gpa": 9.068, "electronic_dielectric_constant": 16.169, "hse06_gap_between_levels_at_gamma_ev": 0.625, "failures": [], "structure_from_the_learned_potential": {"cubic_cell_side_angstrom": 14.386, "positions_angstrom": {"Sb": [[7.755, 5.32, 10.613], [9.333, 13.788, 10.324], [7.721, 0.55, 6.162], [13.847, 3.17, 5.681], [11.631, 2.838, 2.345], [13.095, 12.514, 7.696], [0.253, 11.602, 13.868], [10.483, 12.844, 3.418], [13.735, 8.011, 10.395], [1.757, 13.63, 10.997], [4.033, 0.194, 2.718], [11.877, 9.853, 11.851], [0.243, 3.724, 11.023], [0.104, 0.269, 2.158], [9.54, 10.719, 1.623], [9.148, 11.537, 7.055], [8.858, 9.122, 12.969], [9.373, 12.469, 12.895], [8.788, 8.693, 3.6], [5.447, 12.707, 11.854], [9.647, 0.786, 1.949], [11.169, 1.862, 8.253], [4.961, 3.776, 3.158], [5.47, 10.873, 7.438], [13.781, 6.544, 1.173], [9.643, 5.034, 7.183], [4.347, 12.681, 4.877], [3.036, 5.427, 6.258], [5.228, 7.681, 14.115], [5.571, 4.299, 7.265], [3.659, 12.937, 0.297], [11.599, 14.164, 13.663], [0.386, 7.012, 4.803], [12.314, 8.2, 7.815], [13.016, 12.506, 11.698], [4.919, 10.408, 3.203], [10.817, 6.559, 0.979], [2.34, 10.823, 11.993], [5.877, 7.598, 4.554], [7.247, 14.353, 13.444], [2.312, 2.659, 5.691], [4.654, 0.923, 8.752], [8.251, 9.328, 10.067], [2.293, 2.63, 2.77], [8.304, 2.317, 4.008], [10.814, 3.798, 11.526], [1.171, 8.036, 13.067], [13.054, 11.167, 5.167], [4.08, 2.779, 13.83], [3.661, 5.043, 10.799], [0.919, 14.144, 6.523], [3.058, 8.396, 8.78], [6.301, 10.298, 13.482], [2.319, 10.857, 1.914], [6.841, 11.778, 1.47], [0.937, 10.236, 9.503]], "Se": [[3.929, 0.62, 11.446], [1.703, 12.409, 4.616], [7.728, 12.704, 4.764], [13.498, 2.15, 0.657], [1.072, 5.688, 9.577], [2.994, 2.899, 8.812], [13.81, 1.929, 8.024], [13.157, 9.223, 14.136], [3.733, 7.579, 11.857], [5.218, 4.699, 0.774], [6.221, 1.419, 2.193], [7.605, 6.742, 12.997], [0.201, 4.866, 3.107], [10.098, 4.082, 0.618], [5.223, 1.355, 5.966], [7.199, 5.38, 5.497], [1.508, 14.179, 13.838], [8.256, 3.322, 8.547], [11.676, 4.507, 9.094], [3.621, 9.321, 6.366], [9.558, 7.059, 9.723], [13.293, 0.801, 4.477], [6.984, 7.27, 2.183], [7.091, 12.5, 9.707], [7.976, 1.371, 11.34], [13.766, 8.503, 2.921], [10.59, 3.015, 5.742], [3.68, 6.282, 3.847], [11.847, 1.441, 11.206], [10.409, 10.63, 9.405], [5.752, 6.29, 9.118], [2.663, 8.484, 0.858], [10.717, 9.982, 5.596], [12.589, 12.759, 1.552], [12.875, 6.041, 6.394], [11.048, 13.831, 6.754], [7.54, 9.327, 7.025], [14.378, 9.314, 6.554], [4.87, 9.958, 9.781], [5.65, 3.545, 11.918], [12.898, 5.054, 12.478], [10.488, 6.754, 3.541], [2.012, 4.302, 13.029], [2.907, 13.292, 8.355]]}}, "structure_relaxed_by_dft": {"cubic_cell_side_angstrom": 14.562, "positions_angstrom": {"Sb": [[7.781, 5.411, 10.658], [9.51, 13.773, 10.562], [7.926, 0.692, 6.39], [14.15, 3.14, 5.468], [11.898, 2.952, 2.441], [13.275, 12.706, 7.807], [0.058, 11.4, 14.098], [10.333, 13.156, 3.598], [13.773, 8.154, 10.498], [1.509, 13.928, 11.198], [3.772, 0.107, 2.534], [11.823, 9.848, 11.948], [0.404, 3.64, 11.124], [14.518, 0.211, 2.109], [9.531, 10.945, 1.771], [9.073, 11.748, 7.258], [8.663, 9.373, 13.171], [9.306, 12.632, 13.225], [8.829, 8.976, 3.803], [5.483, 13.044, 11.989], [9.694, 1.044, 2.179], [11.629, 2.062, 8.297], [5.307, 3.486, 3.017], [5.251, 11.146, 7.561], [13.895, 6.834, 1.194], [9.855, 5.346, 7.343], [4.099, 12.941, 4.833], [3.138, 5.305, 6.154], [5.491, 7.503, 14.549], [5.667, 4.384, 7.344], [3.516, 12.871, 0.206], [11.638, 14.228, 13.868], [0.61, 7.263, 4.754], [12.518, 8.121, 7.808], [13.068, 12.499, 11.957], [4.938, 10.649, 3.251], [10.925, 6.813, 1.31], [2.166, 10.753, 12.213], [5.932, 7.581, 4.559], [7.305, 0.197, 13.544], [2.439, 2.563, 5.441], [4.63, 0.91, 8.732], [8.163, 9.382, 10.275], [2.474, 2.809, 2.555], [8.539, 2.621, 4.322], [11.135, 3.974, 11.395], [1.781, 7.976, 13.119], [12.938, 11.386, 5.275], [4.592, 2.537, 13.806], [3.743, 4.924, 10.932], [0.935, 14.222, 6.526], [3.055, 8.511, 8.927], [5.979, 10.279, 13.77], [2.282, 10.834, 1.969], [6.82, 11.91, 1.431], [0.881, 10.324, 9.677]], "Se": [[3.823, 0.552, 11.494], [1.562, 12.25, 4.783], [7.895, 13.09, 4.855], [13.622, 2.13, 0.628], [1.27, 5.757, 9.908], [3.059, 2.967, 8.804], [14.218, 2.098, 7.919], [12.955, 9.313, 14.312], [4.179, 7.477, 12.083], [5.899, 4.329, 0.635], [6.162, 0.951, 2.349], [7.77, 6.84, 13.261], [0.333, 5.135, 3.084], [10.291, 4.327, 0.902], [5.41, 1.293, 6.081], [7.303, 5.533, 5.617], [1.366, 14.141, 13.942], [8.553, 3.557, 8.708], [12.022, 4.929, 9.075], [3.612, 9.396, 6.502], [9.631, 7.208, 10.034], [13.366, 0.757, 4.433], [7.257, 7.316, 2.306], [7.102, 12.836, 9.873], [8.458, 1.39, 11.541], [13.904, 8.72, 2.999], [10.697, 3.511, 5.567], [3.896, 6.114, 3.738], [12.151, 1.584, 10.899], [10.287, 10.714, 9.552], [5.771, 6.381, 9.131], [2.718, 8.412, 0.975], [10.674, 10.184, 5.844], [12.549, 13.003, 1.503], [13.49, 6.07, 6.435], [11.247, 14.207, 7.195], [7.419, 9.737, 7.07], [14.376, 9.54, 6.58], [4.73, 10.229, 9.936], [5.86, 3.274, 11.745], [13.193, 4.817, 12.704], [10.647, 7.134, 3.866], [2.277, 3.985, 13.086], [2.786, 13.536, 8.408]]}}, "run_times": ["melt and quench on a learned NEP in LAMMPS, and an anneal on PET-MAD-S 1.6, 6 runs (100 atoms): 793 to 843 s each on 4 vCPUs (AMD EPYC, Intel Xeon).", "r²SCAN+rVV10 relaxation in VASP, 6 runs (100 atoms): 582 to 1,592 s each on 16 vCPUs (AMD EPYC).", "r²SCAN response to a field in VASP, 3 runs (100 atoms): 1,506 to 3,142 s each on 16 vCPUs (AMD EPYC, Intel Xeon).", "r²SCAN+rVV10 force constants in VASP, 3 runs (100 atoms): 389 to 1,102 s each on 16 vCPUs (AMD EPYC, Intel Xeon).", "r²SCAN+rVV10 elastic constants in VASP, 6 runs (100 atoms): 671 to 947 s each on 16 vCPUs (AMD EPYC, Intel Xeon).", "HSE06 levels in VASP, 4 runs (100 atoms): 170 to 463 s each on 16 vCPUs (AMD EPYC, Intel Xeon).", "r²SCAN optical spectrum in VASP, 4 runs (100 atoms): 424 to 1,229 s each on 16 vCPUs (AMD EPYC, Intel Xeon).", "r²SCAN response to a field in VASP, with no result: 4,838 s on 16 vCPUs (Intel Xeon)."]}